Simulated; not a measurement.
{"formula": "MnSi", "space_group": "P2_13", "property": "relaxed structure and ground state", "method": {"name": "PBE0", "program": "dft", "in_general": "The crystal is relaxed with density functional theory in a plane-wave PAW code, using PBE0, a hybrid functional with a quarter of exact exchange, with spin. DFT starts from a learned potential's guess (PET-MAD or PET-OMat) where that lies near the starting structure, and from the starting structure too where the guess goes far. A few collinear magnetic orders are tried wherever a moment survives, and the relaxation keeps the starting symmetry unless such an order lowers it. All this is at 0 K, for perfectly ordered crystals, without zero-point energy, spin–orbit coupling, a Hubbard U or long-range dispersion forces. Here r²SCAN relaxes each crystal first and searches its magnetic orders. PBE0 then relaxes it again on a coarser k-mesh, and its energy is corrected to the usual mesh by the change that r²SCAN shows between the two. In HSE06, where we tested it, that leaves an error of about 2 meV per atom in an insulator, and up to 20 in a metal. Where both functionals give a crystal no moments and a gap of over 0.15 eV, and r²SCAN shows that the coarser mesh displaces its structure, that is corrected in the same way.", "caveats": ["In a magnetic alloy or element, PBE0 has several states of the d orbitals, and one of lower symmetry may lie below this one. In our tests in HSE06 one did in four of eight such metals, by 0.04 to 0.21 eV per atom. Opposed spins can themselves lower the symmetry and reach such a state, so the difference between the two orders may be off by as much."]}, "notes": ["In a magnetic alloy or element, PBE0 has several states of the d orbitals, and one of lower symmetry may lie below this one. In our tests in HSE06 one did in four of eight such metals, by 0.04 to 0.21 eV per atom. Opposed spins can themselves lower the symmetry and reach such a state, so the difference between the two orders may be off by as much.", "PBE0 began from r²SCAN's result, and ran on a coarser k-mesh. Its energy is corrected to the usual mesh by the change that r²SCAN shows between the two, which in a metal leaves it uncertain by 5 to 20 meV per atom."], "values": {"volume_Å3_per_atom": 13.14, "density_g_per_cm3": 5.24, "formation_energy_eV_per_atom": -0.006, "band_gap_eV": 0.0, "magnetic_order": "ferrimagnetic", "net_spin_moment_μB_per_formula_unit": 0.02, "largest_atomic_spin_moment_μB": 3.38}, "structure": {"cell": {"a": 4.72}, "sites": [["Mn", "4a", 0.1087, 0.1087, 0.1087], ["Si", "4a", 0.4031, 0.4031, 0.4031]], "relaxed_in": "PBE0", "starting_structure": "a measured one from the Crystallography Open Database", "before_relaxation": {"space_group": "P2_13", "cell": {"a": 4.556}, "sites": [["Mn", "4a", 0.1119, 0.1119, 0.1119], ["Si", "4a", 0.4038, 0.4038, 0.4038]]}}, "measured": ["Measured at an unlisted temperature: a = 4.556 Å (Jørgensen and Rasmussen, Powder Diffraction, 1991; COD 9013972). The relaxed volume is 11.2% larger. In the measured cell, the relaxed fractional coordinates put every atom within 0.03 Å of its measured place."], "notes_on_the_results": {"notes": ["Relaxed MnSi: space group P2_13, 8 atoms in the primitive cell, 13.14 Å³ per atom, 5.24 g/cm³", "Neighbours: Mn has 7 Si (1 at 2.41, 3 at 2.50 and 3 at 2.60 Å) and 6 Mn at 2.90 Å. Si has 7 Mn (1 at 2.41, 3 at 2.50 and 3 at 2.60 Å). The shortest Si–Si distance is 2.91 Å.", "Formation energy: −0.006 eV per atom, from antiferromagnetic δ-Mn (space group Im-3m, not its usual form) and Si (space group Fd-3m).", "Magnetism: ferrimagnetic, with a net moment of 0.02 μB per formula unit (μ₀M = 0.010 T). Its opposed Mn moments are equal, as in an antiferromagnet, and it counts as ferrimagnetic only because the cell that was calculated lacks the symmetry that relates their sites in the structure above. Spins are opposed in 1/3 of the Mn–Mn pairs at 2.90 Å. The moments within atomic spheres, whose radii are about 0.4 of each atom's shortest bond and so grow with it, are Mn −3.36 to 3.38; Si ±0.10 and ±0.02 μB. r²SCAN searched the magnetic orders from 14 collinear starts, and its best with opposed spins was then relaxed in PBE0, as were parallel spins. In PBE0 it lies 55 meV per Mn below them, give or take 40 on these k-meshes. In r²SCAN itself, the best order with opposed spins lies 59 meV per Mn above parallel spins.", "This state strains the crystal by up to 1.7% and shifts atoms by up to 0.04 Å, which is averaged out in the structure above.", "r²SCAN had relaxed the crystal to 11.82 Å³ per atom.", "Band gap (PBE0): none, so it is a metal."]}, "run_times": {"this_calculation": ["r²SCAN single point, 8 runs: from 4 s (8 atoms, 432 k-points, light settings) to 45 s (8 atoms, 1,024 k-points, spin-polarised) on 4 vCPUs, summing to 2.9 min.", "r²SCAN single point, 13 runs (spin-polarised): from 14 s (8 atoms, 432 k-points, light settings) to 2.5 min (16 atoms, 216 k-points, light settings) on 16 vCPUs, summing to 11 min.", "r²SCAN relaxation, 3 runs (spin-polarised): from 27 s (8 atoms, 432 k-points, 5 steps) to 3.9 min (16 atoms, 200 k-points, 5 steps) on 16 vCPUs (Intel Xeon), summing to 7.7 min.", "PBE0 single point, 6 runs (spin-polarised): from 46 s (8 atoms, 128 k-points) to 31 min (16 atoms, 64 k-points) on 16 vCPUs, summing to 42 min.", "PBE0 relaxation, 2 runs (spin-polarised): 2.4 min (8 atoms, 128 k-points, 5 steps) and 51 min (16 atoms, 64 k-points, 11 steps) on 16 vCPUs (AMD EPYC).", "Together these used 31 vCPU-hours."]}}